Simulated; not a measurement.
{"formula": "LiB13C2", "space_group": "Imma", "property": "Bader charges", "method": {"name": "r²SCAN, with Bader's analysis of the density", "program": "our DFT code", "known_error": "In our tests on over 100 crystals, our DFT code's and VASP's mean charges of an element differed by 0.01 e in the median, and by about 0.3 e at most, in perchlorates, where our DFT code's match a calculation with all the electrons."}, "notes": ["Sites are numbered by element in the order of the structure's list, and are given only where an element's atoms differ by 0.05 e or more.", "A Bader charge is not an oxidation state: in a salt it's usually smaller, and in an alloy it also counts how the atoms share the space.", "Our own script averages the atoms' charges, and gives any maximum of the density on a bond between two like atoms of a non-metal or metalloid to those atoms.", "The remaining notes are on the crystal's structure and ground state.", "The gap in r²SCAN is typically 20 to 30% too narrow, by our tests."], "structure": {"cell": {"a": 5.664, "b": 10.81, "c": 8.028}, "sites": [["Li", "4e", 0, 0.25, 0.1962], ["B", "4e", 0, 0.25, 0.8641], ["B", "8h", 0, 0.0738, 0.6772], ["B", "8h", 0, 0.1667, 0.4878], ["B", "16j", 0.1604, 0.0689, 0.3408], ["B", "16j", 0.2469, 0.0717, 0.9485], ["C", "8h", 0, 0.1193, 0.8704]], "relaxed_in": "r²SCAN", "starting_structure": "a calculated one from the Materials Project"}, "values": {"mean_charges_e": {"Li": 0.91, "B": 0.34, "C": -2.64}, "charges_of_unlike_sites_e": {"B1": 2.08, "B2": 0.4, "B3": 0.02, "B4": -0.13, "B5": 0.49}, "mean_basin_volumes_Å3": {"Li": 3.7, "B": 6.9, "C": 14.9}}, "ground_state": {"method": "r²SCAN", "program": "our DFT code", "energy_above_hull_meV_per_atom": 0, "magnetic_order": "none"}, "run_times": {"this_property": ["Our DFT code, r²SCAN single point with Bader charges (32 atoms, 192 k-points): 14 s on 16 vCPUs (AMD EPYC)."]}}